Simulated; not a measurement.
{"formula": "MgGaAlTeSe3", "space_group": "P1", "property": "phonon spectrum", "method": {"name": "harmonic phonons by finite displacements in r²SCAN+rVV10", "program": "The DFT code for the forces and phonopy 4.13 for the dynamical matrices, with our own scripts for the force constants, their interpolation and the sums", "known_error": "In our tests of r²SCAN on insulators without moments, the highest optical frequency at Γ, without any longitudinal shift, was typically 1.3% from the measured one (91 crystals) and the entropy at 298 K 1.2% (62), with nine in ten within about 6 and 4%, but one soft polar mode was 30% too low. Those tests had phonopy's usual interpolation, and not this one, which hasn't been tested against measurement. It's least sure for the softest sound waves, which it can make too stiff or too soft, and so for the displacements, above all in layers, chains or molecules."}, "notes": ["The force constants are from frozen waves at 8 distinct wavevectors, on a superlattice that is at least 11 Å across.", "The LO–TO splitting is from Born charges and ε∞ found by perturbation theory with r²SCAN.", "The optical frequencies at Γ are without the shift of the longitudinal modes.", "The sums over the modes are given whether or not the crystal survives to each temperature, and leave out anharmonicity and thermal expansion.", "An instability between the calculated wavevectors could be missed, as could a weak one to a uniform strain.", "The Debye temperature is that of a Debye spectrum with the same mean frequency, and can lie far from the usual one, which rests on the sound waves.", "Wavevectors q are in the reciprocal axes of the conventional cell.", "The values leave out spin–orbit coupling.", "The remaining notes are on the crystal's structure and ground state.", "The gap in r²SCAN+rVV10 is typically 20 to 30% too narrow, by our tests."], "structure": {"cell": {"a": 5.798, "b": 5.914, "c": 6.777, "alpha": 114.26, "beta": 114.51, "gamma": 91.06}, "sites": [["Mg", "1a", 0, 0, 0], ["Ga", "1a", 0.5276, 0.4895, 0.0132], ["Al", "1a", 0.7862, 0.2624, 0.5235], ["Te", "1a", 0.4071, 0.8624, 0.2974], ["Se", "1a", 0.1528, 0.1306, 0.7461], ["Se", "1a", 0.6255, 0.5963, 0.7429], ["Se", "1a", 0.9007, 0.3941, 0.2786]], "relaxed_in": "r²SCAN+rVV10", "starting_structure": "a calculated one from the Open Quantum Materials Database"}, "values": {"has_imaginary_modes": false, "highest_frequency_cm-1": 381, "optical_frequencies_at_gamma_cm-1": [71, 81, 96, 104, 112, 121, 131, 166, 190, 223, 230, 242, 249, 272, 280, 313, 355, 360], "highest_longitudinal_frequency_at_gamma_cm-1": 381, "frequencies_at_zone_boundary_cm-1": {"q = (0, 1/2, 1/2)": [37, 55, 72, 73, 86, 90, 98, 109, 121, 133, 157, 179, 225, 234, 244, 254, 274, 289, 307, 366, 379], "q = (1/2, 0, 0)": [44, 57, 68, 75, 85, 87, 99, 104, 124, 132, 157, 184, 223, 236, 242, 261, 271, 282, 314, 361, 378], "q = (1/2, 1/2, 0)": [44, 52, 61, 68, 69, 76, 94, 95, 131, 146, 173, 185, 224, 236, 245, 254, 277, 286, 317, 363, 373], "q = (1/2, 0, 1/2)": [44, 57, 71, 76, 81, 84, 103, 106, 122, 133, 156, 180, 226, 237, 239, 251, 280, 285, 307, 364, 377], "q = (1/2, 1/2, 1/2)": [46, 53, 55, 63, 66, 80, 92, 104, 125, 152, 174, 181, 226, 233, 246, 252, 277, 283, 316, 362, 377], "q = (0, 1/2, 0)": [47, 59, 64, 75, 85, 87, 93, 108, 124, 136, 152, 184, 231, 235, 238, 249, 273, 287, 317, 363, 373], "q = (0, 0, 1/2)": [60, 64, 68, 75, 77, 81, 86, 87, 106, 131, 170, 182, 221, 231, 243, 256, 277, 300, 330, 371, 375]}, "dispersion_cm-1": {"(ζ, 0, 0)": {"ζ = 0": [0, 0, 0, 71, 81, 96, 104, 112, 121, 131, 166, 190, 223, 232, 242, 269, 272, 284, 318, 355, 375], "ζ = 1/8*": [16, 21, 29, 73, 80, 93, 104, 110, 121, 132, 166, 189, 223, 233, 241, 269, 272, 283, 318, 356, 375], "ζ = 1/4*": [31, 40, 55, 73, 79, 89, 100, 108, 122, 132, 164, 187, 223, 235, 240, 267, 272, 282, 316, 359, 376], "ζ = 3/8*": [40, 53, 68, 72, 81, 89, 98, 106, 122, 131, 160, 185, 223, 236, 241, 264, 271, 281, 315, 360, 378], "ζ = 1/2": [44, 57, 68, 75, 85, 87, 99, 104, 124, 132, 157, 184, 223, 236, 242, 261, 271, 282, 314, 361, 378]}, "(0, ζ, 0)": {"ζ = 0": [0, 0, 0, 71, 81, 96, 104, 112, 121, 131, 166, 190, 229, 232, 242, 250, 272, 296, 321, 357, 372], "ζ = 1/8*": [16, 21, 29, 71, 83, 93, 103, 111, 122, 132, 166, 189, 229, 232, 242, 250, 272, 295, 320, 359, 372], "ζ = 1/4*": [31, 40, 54, 68, 85, 90, 98, 108, 122, 132, 163, 187, 229, 233, 240, 250, 273, 291, 319, 361, 373], "ζ = 3/8*": [42, 55, 63, 71, 82, 90, 95, 107, 123, 134, 157, 184, 230, 235, 239, 249, 273, 288, 318, 362, 373], "ζ = 1/2": [47, 59, 64, 75, 85, 87, 93, 108, 124, 136, 152, 184, 231, 235, 238, 249, 273, 287, 317, 363, 373]}, "(0, 0, ζ)": {"ζ = 0": [0, 0, 0, 71, 81, 96, 104, 112, 121, 132, 166, 190, 224, 230, 244, 256, 274, 299, 326, 359, 360], "ζ = 1/8*": [19, 19, 27, 72, 81, 93, 101, 109, 118, 133, 168, 188, 224, 230, 244, 256, 275, 299, 327, 361, 362], "ζ = 1/4*": [37, 38, 52, 73, 80, 87, 95, 101, 113, 135, 172, 183, 223, 231, 244, 256, 275, 299, 328, 365, 368], "ζ = 3/8*": [53, 53, 69, 75, 77, 82, 87, 91, 108, 133, 172, 182, 222, 231, 243, 256, 276, 300, 329, 369, 373], "ζ = 1/2": [60, 64, 68, 75, 77, 81, 86, 87, 106, 131, 170, 182, 221, 231, 243, 256, 277, 300, 330, 371, 375]}}, "density_of_states": {"bin_width_cm-1": 20, "percent_of_modes": [0, 2, 8, 12, 12, 5, 7, 2, 6, 3, 0, 10, 9, 5, 5, 4, 1, 0, 9, 0]}, "mean_frequency_cm-1": 180, "mean_frequency_by_element_cm-1": {"Mg": 239, "Ga": 173, "Al": 307, "Te": 108, "Se": 143}, "debye_temperature_of_the_mean_frequency_K": 344, "widest_gap_cm-1": 30, "branch_groups": [{"branches": 12, "range_cm-1": [0, 191], "kinetic_energy_percent": {"Se": 58, "Te": 22, "Ga": 11}}, {"branches": 6, "range_cm-1": [221, 300], "kinetic_energy_percent": {"Mg": 39, "Se": 28, "Ga": 28}}, {"branches": 1, "range_cm-1": [307, 332], "kinetic_energy_percent": {"Al": 77, "Se": 10}}, {"branches": 2, "range_cm-1": [355, 381], "kinetic_energy_percent": {"Al": 82, "Se": 13}}], "zero_point_energy_meV_per_atom": 33.4, "vibrational_free_energy_meV_per_atom": {"50 K": 33, "100 K": 28, "200 K": 8, "298 K": -23, "600 K": -160, "1000 K": -400}, "vibrational_entropy_J_per_K_mol_atoms": {"50 K": 4.9, "100 K": 12.9, "200 K": 25.6, "298 K": 34.5, "600 K": 51.2, "1000 K": 63.8}, "isochoric_heat_capacity_J_per_K_mol_atoms": {"50 K": 8.1, "100 K": 15.1, "200 K": 21.2, "298 K": 23.1, "600 K": 24.4, "1000 K": 24.8}, "isochoric_specific_heat_at_298_K_J_per_g_K": 0.332, "mean_on_site_force_constant_N_per_m": {"Mg": 90, "Ga": 150, "Al": 166, "Te": 120, "Se": 126}, "rms_displacement_along_one_axis_at_298_K_Å": {"Mg": 0.124, "Ga": 0.108, "Al": 0.11, "Te": 0.11, "Se": 0.11}, "rms_displacement_along_one_axis_at_0_K_Å": {"Mg": 0.062, "Ga": 0.045, "Al": 0.054, "Te": 0.041, "Se": 0.045}, "rms_displacement_by_axis_at_298_K_Å": {"Mg": {"a": 0.121, "b": 0.116, "c": 0.126}, "Ga": {"a": 0.107, "b": 0.107, "c": 0.106}, "Al": {"a": 0.115, "b": 0.114, "c": 0.103}, "Te": {"a": 0.108, "b": 0.108, "c": 0.116}, "Se": {"a": 0.11, "b": 0.11, "c": 0.105}}}, "ground_state": {"method": "r²SCAN+rVV10", "program": "dft", "energy_above_hull_meV_per_atom": 37, "magnetic_order": "none"}, "notes_on_the_results": {"notes": ["For the interpolation, each force constant, apart from the dipoles' part, which is summed by Ewald's method, is shared among its pair's periodic images, with weights that fall as the seventh power of their distance, and the shares are then adjusted to meet Born and Huang's conditions of rotational invariance and zero stress. That leaves the modes at the superlattice's own wavevectors as they were calculated.", "The zone's boundary is listed only where a wave doubles the cell. The softest mode there has 40% of its kinetic energy on Se, 36% on Te and 14% on Ga.", "The dispersion's lines are in the reciprocal axes of the conventional cell, and run from Γ up to the wave that doubles the primitive cell. A point with * is interpolated, which is least sure for the lowest branches, and can make a real mode imaginary, or an imaginary one real. At ζ = 0 the longitudinal modes have their shift for that direction."]}, "run_times": {"this_property": ["r²SCAN+rVV10 single point, 190 runs: from 9 s (7 atoms, 192 k-points) to 63 s (14 atoms, 96 k-points) on 16 vCPUs (AMD EPYC), summing to 57 min.", "r²SCAN DFPT permittivity and Born charges with their ground state (7 atoms, 100 k-points, further k-points of its own for the field's response): 23 s on 16 vCPUs (AMD EPYC).", "phonopy, phonon spectrum and thermal properties from given force constants (7 atoms): 2 s on 4 vCPUs (AMD EPYC).", "phonopy, phonon spectrum and thermal properties from given force constants (7 atoms): 14 s on 1 vCPU (Intel Xeon).", "phonopy, phonon density of states from given force constants (7 atoms): 6 s on 1 vCPU (Intel Xeon).", "phonopy, phonon dispersion from given force constants (7 atoms): 1 s on 1 vCPU (Intel Xeon).", "Together these used 15 vCPU-hours."]}}